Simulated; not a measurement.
{"step": "SiH2I2* → SiH2I* + I*", "face": "CoSi₂(111)", "about": "Part of a network of reactions for the thermal atomic layer deposition of CoSi2 on itself. The slab was cut from the crystal at rev-vdW-DF2's lattice (a = 5.349 Å), and is 10.7 Å thick, with its lowest 50% of atoms held and Si outermost. In rev-vdW-DF2 it had the lowest surface energy of 18 endings of 9 low-index faces that aren't polar, each in its smallest cell, at chemical potentials midway between those of the film's equilibria with its two neighbouring solids. In rev-vdW-DF2's tests of this slab with Cl, CO and an adatom, a finer k-mesh than the energies' moved an energy of adsorption by up to 0.02 eV (1.6%), a wider cell (where the site was the same) by 0.01 eV (1.2%), and more held layers by 0.09 eV (7.5%), where the percentages are of those energies' mean size.", "method": "Plane-wave PAW DFT in our DFT code. rev-vdW-DF2 made the structures and vibrations, from starts that learned potentials proposed, and r²SCAN+rVV10, optB88-vdW and RPBE are single points on those structures. optB88-vdW is close kin to rev-vdW-DF2, so their agreement shows little, and RPBE has no dispersion, so it binds large fragments too weakly. A star marks what is adsorbed. Each fragment is alone in its cell on a clean face, where a film that grows is crowded and rough. Energies are electronic, with no zero-point energy unless they say so. The slab is Co36Si72, with its lowest 54 atoms held, in a cell of 1.12 nm² by 30 Å, with a dipole correction. Its k-mesh is 2×2 shifted for structures and 3×3 shifted for energies, which are extrapolated from a Gaussian smearing of 0.2 eV. Each energy had a search for lower electronic states. rev-vdW-DF2's also tested for a magnet, and the other methods have spin only where it found one. Wavenumbers are with the slab held still, so by the reduced mass the stretch of a bond to one of its atoms is too low, by up to about half where that atom is much the lighter. Reactants and products are each at their lowest found, and apart, from runs that aren't among those timed here. For a metal complex that any cycle doses, a whole silane, H2, O2, O3 and N2O, that is only among the forms in which it lands from the gas. Free molecules and solids were relaxed in rev-vdW-DF2 too, in cells and meshes of their own, and each method has one cutoff for them and the slab. Atoms count as bonded within 1.22 times the sum of their covalent radii plus 0.1 Å, and hollows of different stacking aren't told apart.", "search": "The learned potential PET-MAD began 18 scans and 40 guesses with the bonds half made, and refined the lowest, which it also tried at 24 other places. Another learned potential climbed from 32 copies of the lowest tops. DFT tried 4 of the lowest paths, and a lower one may exist. Moves between sites and conformers are taken to be faster than the step. One calculator jumped between all these structures, which is the likely cause of any warning on its trajectory's energy.", "known_errors": ["Against 15 barriers of small molecules on Ru, Rh, Ir and NiAl, derived from measurements (three are those of functionals that match molecular beams, one of them RPBE), the mean absolute error was 0.41 eV (46% of the mean size) in rev-vdW-DF2, 0.50 (55%) in r²SCAN+rVV10, 0.35 (39%) in optB88-vdW and 0.16 (18%) in RPBE. On average rev-vdW-DF2 put the 7 from the gas 0.56 eV (77%) too low, the 5 splittings on the surface 0.29 eV (31%) too low and the 3 recombinations 0.28 eV (22%) too high. In rev-vdW-DF2, 29 differences between them of over 0.2 eV (0.87 on average) were 58% off, and 86% had the right sign. So rev-vdW-DF2 missed our pass mark (0.2 eV and 25%, with differences under 50% off and 85% right in sign). RPBE met it. Trends between faces are barely tested. No measured case had a halogen, a precursor or a large ligand, or was on Mo or a silicide.", "A random 162 steps were searched again on PET-MAD alone, about three times as hard and from another seed. In rev-vdW-DF2 its top was over 0.1 eV lower (about 14% of a typical barrier) in 24, and that much higher in 11. Only 10 of the lower ones were converged saddles that lead to the products, and those were at most 0.5 eV lower.", "As a test of the program alone, VASP made r²SCAN+rVV10 single points on the same structures for 1099 steps of smaller fragments without spin. Its barriers differed from our DFT code's by a mean 0.004 eV (0.6% of their mean size), and by at most 0.03."], "outcome": "The top is a saddle that was converged on DFT's forces, with a negative curvature along its mode. DFT relaxations from its two sides gave the structures before and after it. Those could stop at 0.05 eV/Å, so either may be a shelf and no true minimum.", "top_above_the_reactants_eV": {"rev-vdW-DF2": 0.34, "r²SCAN+rVV10": 0.24, "optB88-vdW": 0.46, "RPBE": 0.57, "range": "0.33 eV, 82% of their mean size (0.22 eV without RPBE)"}, "top_above_the_free_molecule_eV": {"rev-vdW-DF2": -0.19, "r²SCAN+rVV10": -0.29, "optB88-vdW": -0.17, "RPBE": 0.8, "range": "1.09 eV, 301% of their mean size (0.12 eV without RPBE)", "signs": "differ, but only by RPBE's"}, "reaction_energy_eV": {"rev-vdW-DF2": -1.33, "r²SCAN+rVV10": -1.57, "optB88-vdW": -1.15, "RPBE": -1.03, "range": "0.54 eV, 43% of their mean size (0.42 eV without RPBE)", "signs": "agree"}, "rates": {"about": "By transition-state theory, at kT/h over the highest in free energy of the top and the two sides, with no tunnelling, diffusion or count of equivalent paths. Where two fragments meet, a constant is per site, and is to be multiplied by both coverages. The adsorbate's atoms vibrate harmonically on a rigid slab, with imaginary modes and those under 50 cm⁻¹ raised to that, which understates the entropy of what is loosely bound.", "°C": [200, 300, 400], "forward": {"rev-vdW-DF2_zero_point_change_to_the_top_eV": -0.03, "rev-vdW-DF2_prefactor_over_the_top_at_300_°C_per_s": "2.5e+12", "log10_rate_constant_per_s": {"rev-vdW-DF2": [9.0, 9.6, 10.1], "r²SCAN+rVV10": [10.1, 10.5, 10.8], "optB88-vdW": [7.8, 8.6, 9.2], "RPBE": [6.6, 7.7, 8.4], "range": [3.5, 2.8, 2.4], "range_without_RPBE": [2.3, 1.9, 1.6]}}, "backward": {"rev-vdW-DF2_zero_point_change_to_the_top_eV": -0.01, "rev-vdW-DF2_prefactor_over_the_top_at_300_°C_per_s": "4.5e+12", "log10_rate_constant_per_s": {"rev-vdW-DF2": [-5.0, -1.9, 0.3], "r²SCAN+rVV10": [-6.5, -3.1, -0.8], "optB88-vdW": [-4.4, -1.4, 0.7], "RPBE": [-4.2, -1.3, 0.8], "range": [2.3, 1.8, 1.6], "range_without_RPBE": [2.1, 1.7, 1.5]}}, "from_the_gas": {"about": "Of an ideal gas that is trapped at every collision, and then either leaves or takes this step, on 15 sites a nm².", "collisions_per_site_and_s_at_10_Pa": [4800.0, 4400.0, 4000.0], "log10_chance_per_collision": {"rev-vdW-DF2": [-2.7, -2.9, -3.0], "r²SCAN+rVV10": [-1.7, -2.0, -2.3], "optB88-vdW": [-2.9, -3.1, -3.1], "RPBE": [-13.3, -11.6, -10.4], "range": [11.6, 9.6, 8.1], "range_without_RPBE": [1.2, 1.1, 0.8]}}}, "in_rev-vdW-DF2": {"apart": {"SiH2I2*": "no bond to the slab", "I*": "I to 1 Co and 1 Si", "SiH2I*": "Si to 1 Co and 1 Si"}, "along_the_path": {"before": {"eV_against_the_top_on_the_structures_mesh": -0.11, "parting_Si2–I5_Å": 2.54, "bonded": "I to 1 Co"}, "top": {"eV_against_the_top_on_the_structures_mesh": 0.0, "parting_Si2–I5_Å": 2.67, "bonded": "I to 1 Co and 1 Si"}, "after": {"eV_against_the_top_on_the_structures_mesh": -1.2, "parting_Si2–I5_Å": 3.62, "bonded": "Si to 1 Si; I to 1 Co and 1 Si"}}, "at_the_top": {"bonds_to_the_slab_Å": {"I5–Co(s)": [2.66], "I5–Si(s)": [3.07]}, "own_bonds_Å": {"I1–Si2": 2.46, "Si2–H3": 1.49, "Si2–H4": 1.49, "Si2–I5": 2.67}, "bader_charge_e": 0.06, "bader_charges_e": {"I1": -0.47, "Si2": 1.99, "H3": -0.63, "H4": -0.61, "I5": -0.22}, "work_function_eV": {"clean": 5.15, "with_it": 4.59}, "d_band_centre_of_the_bonded_atoms_when_clean_eV": -1.26, "largest_move_of_a_slab_atom_Å": 0.22, "wavenumbers_cm-1": "138i 16 23 36 43 60 96 203 334 387 518 702 887 2114 2146", "structure_Å": "I1 0.00 0.00 3.36; Si2 -1.01 2.21 2.95; H3 -1.12 2.83 4.30; H4 -2.37 2.10 2.34; I5 0.78 4.03 2.18; Co(s) 1.05 4.05 -0.46; Si(s) -0.94 2.89 -0.09"}}, "notes": ["SiH2I2* is taken as it lands from the gas, with no full bond from its Si to the slab. A form with one may be much lower, and may be the one in which it lands on another face.", "In RPBE the reactant lies above the free molecule at this structure, so that method's rates here mean little."], "run_times": ["a search for a fragment's poses with the learned potential PET-MAD (113 atoms): 597 s on 16 vCPUs (AMD EPYC).", "a search for a step's saddles with the learned potential PET-MAD (113 atoms): 3,750 s on 16 vCPUs (AMD EPYC).", "rev-vdW-DF2 search for a saddle and its ends in our DFT code, with the learned potential PET-MAD choosing the steps, 2 runs (113 atoms): 589 to 1,028 s each on 16 vCPUs (AMD EPYC).", "rev-vdW-DF2 relaxation of a slab in our DFT code (108 atoms): 32 s on 16 vCPUs (AMD EPYC).", "rev-vdW-DF2 single point on a slab in our DFT code, with a search for lower electronic states, 3 runs (108 to 113 atoms): 27 to 418 s each on 16 vCPUs (AMD EPYC).", "r²SCAN+rVV10 single point on a slab in our DFT code, with a search for lower electronic states, 2 runs (108 to 113 atoms): 159 to 237 s each on 16 vCPUs (AMD EPYC).", "optB88-vdW single point on a slab in our DFT code, with a search for lower electronic states, 2 runs (108 to 113 atoms): 43 to 67 s each on 16 vCPUs (AMD EPYC).", "RPBE single point on a slab in our DFT code, with a search for lower electronic states, 2 runs (108 to 113 atoms): 38 to 52 s each on 16 vCPUs (AMD EPYC).", "searches for saddles and their ends with a learned potential, and not DFT (113 atoms): 24 s on one shared H100.", "rev-vdW-DF2 force constants of an adsorbate by finite differences in our DFT code (113 atoms): 545 s on 16 vCPUs (AMD EPYC)."]}